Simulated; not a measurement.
{"formula": "Yb2Ru3RhSi4", "space_group": "P-4m2", "property": "relaxed structure and formation energy", "method": {"name": "r²SCAN", "program": "our DFT code", "known_error": "On alloys and other crystals with few anions or none in our tests, it missed measured formation enthalpies by 0.05 eV per atom and volumes by 1.5% on average. Its competing phases and elements may have used any of our builds. Put on one zero, their energies agreed within 0.13 meV per atom in nine of ten, but about one magnetic run in fifty ended in another state."}, "notes": ["A learned potential took the relaxation's first steps, and DFT finished it. No distortion of lower symmetry was looked for, except any that an order of spins or orbitals brings, so the crystal may be unstable against one.", "The values with spin–orbit coupling rest on a further run, with no atom moved and the spins started along c. All the others leave it out. In our tests on six compounds, our DFT code and VASP differed by 0.01 eV per atom on average in the coupling's effect on the formation energy.", "The hull is built from a list of measured and predicted phases of these elements, in the same method. Most of those were relaxed by a learned potential and then loosely by DFT, which in a few left the potential's cell as it was.", "In our tests the cohesive energies of 22 transition metals missed by 0.4 eV per atom on average, and a compound carries its elements' errors in proportion.", "The states at the Fermi level are averaged over about 0.1 eV.", "A label such as Ru1 counts that element's sites, in the structure's order.", "The formation energy is relative to fcc Yb, hcp Ru, fcc Rh and diamond Si.", "Our list of phases has no other structure of this formula, so none was compared.", "r²SCAN binds trivalent Yb too weakly, by about 0.6 eV for each Yb atom beyond its usual error, and divalent YbCl₂ by 0.4, in our tests against measurement. It also puts Yb's filled 4f levels too high, which narrows the gap of a compound of divalent Yb or closes it."], "caution": "Some of these results are doubtful; see the notes after them.", "structure": {"cell": {"a": 4.13, "c": 9.647}, "sites": [["Yb", "2g", 0, 0.5, 0.2473], ["Ru", "1a", 0, 0, 0], ["Ru", "1b", 0.5, 0.5, 0], ["Ru", "1c", 0.5, 0.5, 0.5], ["Rh", "1d", 0, 0, 0.5], ["Si", "2g", 0, 0.5, 0.6205], ["Si", "2g", 0, 0.5, 0.8825]], "relaxed_in": "r²SCAN", "before_relaxation": {"source": "a guess, made by putting other elements into another crystal's structure, and relaxing or resizing it with learned potentials", "space_group": "P-4m2", "cell": {"a": 4.119, "c": 9.667}, "sites": [["Yb", "2g", 0, 0.5, 0.2466], ["Ru", "1a", 0, 0, 0], ["Ru", "1b", 0.5, 0.5, 0], ["Ru", "1c", 0.5, 0.5, 0.5], ["Rh", "1d", 0, 0, 0.5], ["Si", "2g", 0, 0.5, 0.6212], ["Si", "2g", 0, 0.5, 0.8814]]}}, "values": {"formation_energy_eV_per_atom": -0.939, "energy_above_hull_meV_per_atom": 3, "cohesive_energy_eV_per_atom": 5.64, "band_gap_eV": 0.0, "states_at_fermi_level_per_eV_per_atom": 1.12, "unenhanced_sommerfeld_coefficient_mJ_per_K2_per_mol_of_atoms": 2.64, "density_g_per_cm3": 8.72, "volume_Å3_per_atom": 16.46, "magnetic_order": "ferromagnetic", "kind_of_order_is_decided_in_this_method": false, "net_moment_μB_per_formula_unit": 0.65, "formation_energy_with_spin_orbit_eV_per_atom": -0.951, "band_gap_with_spin_orbit_eV": 0.0, "states_at_fermi_level_with_spin_orbit_per_eV_per_atom": 1.38, "dimensions_of_bonding": 3, "is_polar": false, "nearest_neighbours_Å": {"Ru–Si": 2.36, "Rh–Si": 2.37, "Yb–Ru": 3.16}, "neighbours": {"Yb": "6 Ru (4 at 3.16 and 2 at 3.19 Å), 8 Si (4 at 3.18 and 4 at 3.19 Å) and 2 Rh at 3.19 Å [2 more Si at 3.52 to 3.60 Å]", "Ru1 and Ru2": "4 Si at 2.36 Å, 4 Ru at 2.92 Å and 4 Yb at 3.16 Å", "Ru3": "4 Si at 2.37 Å, 4 Rh at 2.92 Å and 4 Yb at 3.19 Å", "Rh": "4 Si at 2.37 Å, 4 Ru at 2.92 Å and 4 Yb at 3.19 Å", "Si1": "2 Ru at 2.37 Å, 2 Rh at 2.37 Å, 1 Si at 2.53 Å and 4 Yb at 3.19 Å [1 more Yb at 3.60 Å]", "Si2": "4 Ru at 2.36 Å, 1 Si at 2.53 Å and 4 Yb at 3.18 Å [1 more Yb at 3.52 Å]"}, "lowest_mixture_of_other_formulas": [{"formula": "YbRu2Si2", "space_group": "I4/mmm", "share_of_atoms": 0.5, "formation_energy_eV_per_atom": -0.866, "structure_is_from": "the Materials Project"}, {"formula": "YbRuRhSi2", "space_group": "I-4m2", "share_of_atoms": 0.5, "formation_energy_eV_per_atom": -1.018, "structure_is_by_analogy": true}], "energy_above_that_mixture_meV_per_atom": 3}, "notes_on_the_results": {"notes": ["The relaxed crystal is itself among the listed phases, one built by analogy with a form of Nd₂Ru₃RhSi₄.", "The magnetic order is undecided, since the lowest states are too close to rank with confidence. DFT often gives a metal weak moments that the real one lacks, so this one's may not be real.", "Spin–orbit coupling's change in the states at the Fermi level is so large that it may come from a sharp peak in the density of states, and is then unreliable.", "Spin–orbit coupling takes its largest spin moment from 0.34 to 0.22 μB."]}, "run_times": {"relaxation_and_ground_state": ["The learned potential PET-MAD, first guess at the structure, which DFT may not use (10 atoms): 13 s on 4 vCPUs (AMD EPYC).", "Our DFT code, r²SCAN single point, 7 runs: from 10 s (10 atoms, 196 k-points, light settings) to 52 s (20 atoms, 98 k-points, spin-polarised, light settings) on 4 vCPUs, summing to 3.5 min.", "Our DFT code, r²SCAN single point, 5 runs (spin-polarised): from 25 s (10 atoms, 576 k-points) to 78 s (40 atoms, 54 k-points, light settings) on 16 vCPUs (Intel Xeon), summing to 3.6 min.", "Our DFT code, r²SCAN relaxation (10 atoms, 256 k-points, spin-polarised, 6 steps): 21 s on 16 vCPUs (Intel Xeon).", "Our DFT code, r²SCAN single point with band energies (10 atoms, 576 k-points, bands at 144 k-points, spin-polarised): 31 s on 16 vCPUs (Intel Xeon).", "Our DFT code, r²SCAN single point with density of states (10 atoms, 147 k-points, 1,176-point k-mesh for the density of states, spin-polarised): 24 s on 16 vCPUs (Intel Xeon).", "Our DFT code, r²SCAN+SOC single point with density of states (10 atoms, 147 k-points, 1,176-point k-mesh for the density of states): 51 s on 16 vCPUs (Intel Xeon).", "Together these used 1.8 vCPU-hours."]}}